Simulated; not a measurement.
{"fragment": "NH2", "formula": "H2N", "covered_by": "NH*, 10 in the cell, or 9.8 a nm²", "face": "Ru(0001)", "about": "Part of a network of reactions for the thermal atomic layer deposition of Ru on itself. The slab was cut from the crystal at rev-vdW-DF2's lattice (a = 2.711, c = 4.276 Å), and is 6.4 Å thick, with its lowest 50% of atoms held. In rev-vdW-DF2's tests of this slab with Cl, CO and an adatom, a finer k-mesh than the energies' moved an energy of adsorption by up to 0.01 eV (0.5%), a wider cell (where the site was the same) by 0.01 eV (0.6%), and more held layers by 0.07 eV (3.3%), where the percentages are of those energies' mean size.", "method": "Plane-wave PAW DFT in our DFT code. rev-vdW-DF2 made the structures and vibrations, from starts that learned potentials proposed, and r²SCAN+rVV10, optB88-vdW and RPBE are single points on those structures. optB88-vdW is close kin to rev-vdW-DF2, so their agreement shows little. RPBE has no dispersion, so it binds large fragments too weakly, to the slab and to each other. A star marks what is adsorbed. Energies are electronic, with no zero-point energy unless they say so. PET-MAD ran with D3 dispersion. The slab is Ru64, with its lowest 32 atoms held, in a cell of 1.02 nm² by 22.5 Å, with a dipole correction. Its k-mesh is 2×2 shifted for structures and 3×3 shifted for energies, which are extrapolated from a Gaussian smearing of 0.2 eV. Each energy had a search for lower electronic states. rev-vdW-DF2's also tested for a magnet, and the other methods have spin only where it found one. In a bond or a structure the slab's atoms are marked (s) and the layer's (l), and z is from the slab's highest atom under the layer alone. Atoms count as bonded within 1.22 times the sum of their covalent radii plus 0.1 Å, and hollows of different stacking aren't told apart. Wavenumbers are with the slab held still, so by the reduced mass the stretch of a bond to one of its atoms is too low, by up to about half where that atom is much the lighter. The layer is held still too, so the stretch of a heavy atom's bond to one of its light atoms can be several times too low. The layer's copies are spectators, and whatever the equation names is added to them. Every structure has that same count, which stay whole on the slab but are arranged anew, and its energy is taken against the layer alone, as its own search arranged it, which needn't be the lowest way. What is added can squeeze the spectators into the rest of a small cell, which can cost more than on a wide face at this coverage. Only a metal atom that is added, bare or in a complex, may bond to spectators, and not if one of its ligands is their like. Any other bond to one counts as another species, and so as another step. Whether such a layer would form, or last at a process's temperature, isn't tested here.", "the_layer_alone_in_rev-vdW-DF2": {"copies_by_their_bonds": {"N to 3 Ru": 10}}, "known_errors": ["Against 9 binding energies of H, O and small molecules on Ru, Rh and Ir, derived from measurements, the mean absolute error was 0.33 eV (29% of the mean size) in rev-vdW-DF2, 0.49 (43%) in r²SCAN+rVV10, 0.33 (29%) in optB88-vdW and 0.29 (25%) in RPBE. In rev-vdW-DF2, all of them were too strong. RPBE's error is mostly that of NH₃ and two alkanes, which it binds too weakly or not at all. In rev-vdW-DF2, 7 differences between them of over 0.2 eV (0.61 on average) were 25% off, and 100% had the right sign. So rev-vdW-DF2 missed our pass mark (0.2 eV and 25%, with differences under 50% off and 85% right in sign). Trends between faces are barely tested. No measured case had a halogen, a precursor or a large ligand, or was on Mo or a compound.", "That check is of clean faces. Among spectators only two values were checked, water's binding among O on Ru and CO's barrier to burning among O on Rh (with 0.44 of a layer, against the measured 0.5), and the mean absolute error was 0.18 eV (20% of the mean size) in rev-vdW-DF2, 0.33 (37%) in r²SCAN+rVV10, 0.18 (21%) in optB88-vdW and 0.27 (30%) in RPBE. These are too few for a pass.", "A lower arrangement may exist. A fragment that is no step's reactant has seldom had such a start.", "Of 161 random states and tops on covered faces, a search twice as long from another seed found one lower by over 0.1 eV for 29 (18%), by 1.12 eV at most, and only a higher one for 25. It found one for 1 of the 2 that had none.", "In 14 random cases with no spin in the narrower cells, VASP's r²SCAN+rVV10 gave the saddles' heights over their two ends within 0.008 eV of this program's on average (1.0% of their mean size), and 0.04 eV at worst."], "search": "The learned potential PET-MAD relaxed 56 starts, and then 32 changes to the lowest. Some were set aside, as a spectator broke up (11 starts); it bonded to a spectator (2 starts). Another learned potential relaxed the lowest again. DFT relaxed 3 of the proposed structures.", "reaction": "NH3(g) → NH2* + 0.5 H2(g)", "its_energy_eV": {"covered": {"rev-vdW-DF2": 0.04, "r²SCAN+rVV10": -0.07, "optB88-vdW": 0.05, "RPBE": 0.78, "range": "0.85 eV, 362% of their mean size (0.12 eV without RPBE)", "signs": "differ"}, "clean": {"rev-vdW-DF2": -0.75, "r²SCAN+rVV10": -0.81, "optB88-vdW": -0.73, "RPBE": -0.18}}, "rise_from_the_clean_face_eV": {"rev-vdW-DF2": 0.79, "r²SCAN+rVV10": 0.74, "optB88-vdW": 0.78, "RPBE": 0.97, "range": "0.23 eV, 28% of their mean size (0.05 eV without RPBE)", "signs": "agree"}, "in_rev-vdW-DF2": {"bonded": "N to 2 Ru", "bonded_on_the_clean_face": "N to 2 Ru", "bonds_to_the_slab_Å": {"N1–Ru(s)": [2.11, 2.13]}, "own_bonds_Å": {"N1–H2": 1.02, "N1–H3": 1.02}, "bader_charge_e": -0.37, "bader_charges_e": {"N1": -1.03, "H2": 0.34, "H3": 0.33}, "work_function_eV": {"the_layer_alone": 2.71, "with_it": 2.48}, "wavenumbers_cm-1": "236 310 478 660 670 716 1457 3319 3416", "to_the_nearest_spectators_Å": ["H2–N(l) 2.61", "H3–N(l) 2.72", "N1–N(l) 2.94"], "structure_Å": "N1 0.00 0.00 1.54; H2 -0.75 -0.42 2.10; H3 0.70 0.43 2.16; Ru(s) 0.68 -1.22 -0.06; Ru(s) -0.58 0.97 -0.24; N(l) -3.17 -0.56 1.13; N(l) 2.06 2.57 1.19; N(l) 0.63 -2.83 1.08"}, "run_times": ["a search for a fragment's layers with the learned potential PET-MAD (104 atoms): 1,012 s on 16 vCPUs (AMD EPYC).", "anneals by molecular dynamics, and relaxations with a learned potential, and not DFT (84 atoms): 112 s on one shared H100.", "relaxations with a learned potential, and not DFT, 2 runs (84 to 87 atoms): 1 s each on one shared H100.", "rev-vdW-DF2 relaxation of a slab in our DFT code, 8 runs (84 to 87 atoms): 34 to 79 s each on 16 vCPUs (AMD EPYC).", "rev-vdW-DF2 single point on a slab in our DFT code, with a search for lower electronic states, 3 runs (84 to 87 atoms): 15 to 215 s each on 16 vCPUs (AMD EPYC).", "a search for a fragment's poses with the learned potential PET-MAD (67 atoms): 60 s on 16 vCPUs (AMD EPYC).", "a search for a fragment's poses among spectators with the learned potential PET-MAD (87 atoms): 140 s on 16 vCPUs (AMD EPYC).", "r²SCAN+rVV10 single point on a slab in our DFT code, with a search for lower electronic states, 2 runs (84 to 87 atoms): 114 s each on 16 vCPUs (AMD EPYC).", "optB88-vdW single point on a slab in our DFT code, with a search for lower electronic states, 2 runs (84 to 87 atoms): 36 to 45 s each on 16 vCPUs (AMD EPYC).", "RPBE single point on a slab in our DFT code, with a search for lower electronic states, 2 runs (84 to 87 atoms): 31 to 41 s each on 16 vCPUs (AMD EPYC).", "rev-vdW-DF2 force constants of an adsorbate by finite differences in our DFT code (87 atoms): 229 s on 16 vCPUs (AMD EPYC)."]}